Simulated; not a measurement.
{"formula": "Co2NbSn", "space_group": "Fm-3m", "property": "optical response and colour of a metal", "method": {"name": "r²SCAN", "program": "dft", "known_error": "In our tests on 21 metals, its reflectance near 633 nm missed the measured one by 4 percentage points in the median, but by 19 to 28 in copper, TiN and AuAl₂, and in an earlier test by 38 in VN."}, "notes": ["The spectrum is that of independent particles, without local fields or spin–orbit coupling. The free electrons' damping isn't calculated, but taken as 0.1 eV. The transitions between bands are smeared by 0.1 eV, and their lifetimes, which would smooth peaks and dips, are left out.", "A reflectance is a flat surface's at normal incidence, and the colour is that of its mirror reflection in daylight. They and ε are means over polarisations. The film is free-standing and has that mean ε, and the sunlight is AM1.5G. The sphere is far smaller than the wavelength, and a value for a range is a mean over photon energy.", "These are the figures of the magnetic order that is given, and can change much with that order. The plasma energy and colour can be far off if the moments are false.", "The lowest plasmon is taken as the first energy at which ε₁ rises through zero with an ε₂ under 2, or under 5 if that zero is sharp. The strongest peak of energy loss can lie far higher. Over 8 eV ε₁ often grazes zero, so the plasmon can be many eV wide, and another zero could have counted. Its energy hasn't been tested against measurement.", "The remaining notes are on the crystal's structure and ground state.", "r²SCAN puts the magnetic metals Cr, Fe and Co too low in energy beside many of their compounds, so one that has been made can seem unstable, most of all where that element is among its competing phases.", "r²SCAN can give a metal moments that are too large, or that the real one lacks, and can choose the wrong order."], "values": {"unscreened_plasma_energy_of_free_electrons_eV": 3.31, "lowest_plasmon_eV": 18.28, "interband_onset_eV": null, "reflectance_percent": {"450 nm": 59, "550 nm": 59, "633 nm": 56, "650 nm": 54}, "permittivity_at_633_nm": {"ε1": 40, "ε2": 19}, "interband_ε2": {"0.5 eV": 15, "0.75 eV": 10, "1 eV": 7.8, "1.25 eV": 6.3, "1.5 eV": 6.1, "2 eV": 25, "3 eV": 23, "5 eV": 11}, "colour_CIELAB": {"L*": 81, "a*": -4, "b*": 1, "C*": 4}, "sunlight_absorbed_by_an_opaque_piece_percent": 50, "daylight_through_a_10_nm_film_percent": 10, "absorption_of_a_small_sphere_in_water_um2_per_um3": {"400 to 700 nm": 6.8, "700 to 1350 nm": 2.5}, "mean_interband_ε2_from_800_to_2500_nm": 8.4}, "structure": {"cell": {"a": 6.161}, "sites": [["Co", "8c", 0.25, 0.25, 0.25], ["Nb", "4a", 0, 0, 0], ["Sn", "4b", 0.5, 0.5, 0.5]], "relaxed_in": "r²SCAN", "starting_structure": "a measured one from the Crystallography Open Database"}, "ground_state": {"method": "r²SCAN", "program": "dft", "energy_above_hull_meV_per_atom": 95, "magnetic_order": "ferromagnetic"}, "notes_on_the_results": {"notes": ["The mean ε₁ first rises through zero at 0.78 eV, but with an ε₂ of 12 that is too damped to count as a plasmon. The lowest zero that is sharp, or has little loss, is the plasmon at 18.28 eV.", "Up to 8 eV, the mean ε₂ of the transitions between bands has a local peak of 44 at 2.4 eV. It is already over 1 at 0.3 eV, the lowest energy that is looked at, so no onset is given. A clear window, in which it stays under 1 just above the plasmon, is looked for only where the plasmon lies under 5 eV.", "Between 0.5 and 5 eV, a small sphere of it in water absorbs with its most prominent peak at 0.79 eV, where its cross-section for each volume is 6.3 μm² per μm³ and ε is 0.67 + 12i. By 5 eV that cross-section has risen further, to 47. The sphere's plasmon needs ε₁ near −3.5 and a small ε₂."]}, "run_times": {"this_property": ["r²SCAN single point with independent-particle optics (4 atoms, 15×15×15 k-mesh, 34 empty bands, spin-polarised): 3.4 min on 4 vCPUs (AMD EPYC)."]}}